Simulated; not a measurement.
{"material": "Ru(0001) on Sc-ended ScB₂(11−21) (aluminium diboride structure)", "family": "metal films on borides", "design": {"metal": "Ru(0001)", "substrate": "ScB2(11-21):Sc"}, "interface": "Ru(0001) on Sc-ended ScB₂(11−21) (aluminium diboride structure)", "metal_structure": "hcp", "model": "A clean film on a clean face, at 0 K. It is strained to a common cell with at least six of its atoms to a layer, and never to a smaller one or a multiple of that, even where the two lattices match, so it usually meets the face at many different sites. The work of adhesion is the work to part them, or twice the metal's surface energy if that is less. The contact angle follows from it by the Young–Dupré equation.", "method": "r²SCAN+rVV10 with PAW at 450 eV, in the DFT code. The learned potential PET-MAD searched for the face's reconstruction and the film's placing, and DFT relaxed the lowest that it found, with the ceramic's lower half held and the film's outer layers rigid. There is no dipole correction. Each material's crystal and surface energy, and an insulator's band edges, were calculated once beforehand, and aren't among this design's timed runs.", "check_against_measurements": {"summary": "The work of adhesion was compared with published wetting, mostly read at second hand (Samsonov 1973, Passerone 2006 and 2007, and others). Nearly all is of liquid drops, whose works were divided by 0.78, the median ratio of the liquids' measured tensions to the calculated surface energies. On 18 pairs, changes were 1.21 J/m² off, against 1.36 for predicting none. All 18 were calculated to wet fully, though 13 were measured at over 90°, perhaps on oxidised faces. Each value is then twice the metal's surface energy, whatever the substrate. With one disputed pair, Cu on TiB₂, the method is no better than predicting no change. The height is unchecked. Those pairs are all on TiB₂, ZrB₂ and HfB₂, so the other borides are unchecked, as are films of Sb, Bi and compounds.", "properties": {"work of adhesion": {"bar": "missed, with an error in a change of 1.21 J/m² where at most 0.45 was allowed, and 55% of signs right where 80% were needed", "least_change_taken_as_resolved": "1.3 J/m²"}}}, "warnings": ["This face's ending names its highest atoms, or an ionic crystal's highest cation, which needn't make up its whole outer plane."], "work_of_adhesion_J_per_m2": 3.38, "work_to_part_J_per_m2": 3.38, "work_to_part_before_sides_relax_J_per_m2": 4.92, "work_to_part_by_PET_MAD_J_per_m2": 2.66, "given_back_as_sides_relax_J_per_m2": {"film": 1.28, "ceramic": 0.26}, "contact_angle_degrees": 88, "metal_surface_energy_J_per_m2": 3.24, "ceramic_surface_energy_mean_of_both_faces_J_per_m2": 3.21, "first_layer_above_highest_ceramic_atom_angstrom": 1.78, "first_layer_to_nearest_ceramic_atom": {"Ru–B": {"least_angstrom": 2.11, "mean_angstrom": 2.73, "film_atoms": 10, "film_atoms_near_the_least": 3, "near_means_within_angstrom": 0.35}, "Ru–Sc": {"least_angstrom": 2.29, "mean_angstrom": 2.69, "film_atoms": 10, "film_atoms_near_the_least": 4, "near_means_within_angstrom": 0.35}}, "in_the_top_angstrom_of_a_cell_of_the_bare_face": "1 Sc and 2 B", "area_angstrom2": 62.8, "film_principal_strains": [0.0099, -0.0112], "angle_as_laid_between_film_shortest_in_plane_bond_and_face_shortest_repeat_degrees": 19.5, "k_mesh": [5, 2, 1], "crystals": ["ScB₂ is indexed in P6/mmm, with a = 3.139 Å, c = 3.518 Å, as DFT relaxed it. It started from the Crystallography Open Database's entry 1510831, which PET-MAD relaxed first."], "structure_relaxed_by_PET_MAD": {"cell_angstrom": [[4.715, 0.0, 0.0], [0.023, 13.328, 0.0], [0.0, 0.0, 26.829]], "elements": ["B", "B", "B", "B", "B", "B", "Sc", "Sc", "Sc", "B", "B", "B", "B", "B", "B", "Sc", "Sc", "Sc", "B", "B", "B", "B", "B", "B", "Sc", "Sc", "Sc", "B", "B", "B", "B", "B", "B", "Sc", "Sc", "Sc", "B", "B", "B", "B", "B", "B", "Sc", "Sc", "Sc", "B", "B", "B", "B", "B", "B", "Sc", "Sc", "Sc", "Ru", "Ru", "Ru", "Ru", "Ru", "Ru", "Ru", "Ru", "Ru", "Ru", "Ru", "Ru", "Ru", "Ru", "Ru", "Ru", "Ru", "Ru", "Ru", "Ru", "Ru", "Ru", "Ru", "Ru", "Ru", "Ru", "Ru", "Ru", "Ru", "Ru", "Ru", "Ru", "Ru", "Ru", "Ru", "Ru", "Ru", "Ru", "Ru", "Ru"], "positions_angstrom": [[3.6, 0.154, 5.5], [0.465, 4.597, 5.5], [2.044, 9.039, 5.5], [1.35, 3.343, 5.5], [2.93, 7.785, 5.5], [4.509, 12.228, 5.5], [1.134, 0.801, 5.827], [2.713, 5.244, 5.827], [4.293, 9.686, 5.827], [2.354, 2.756, 6.68], [3.934, 7.199, 6.68], [0.798, 11.642, 6.68], [3.385, 1.297, 6.68], [0.249, 5.739, 6.68], [1.829, 10.182, 6.68], [4.678, 3.302, 7.423], [1.542, 7.745, 7.423], [3.122, 12.187, 7.423], [4.462, 0.918, 8.109], [1.327, 5.36, 8.109], [2.906, 9.803, 8.109], [2.359, 3.898, 8.108], [3.938, 8.341, 8.108], [0.803, 12.783, 8.108], [2.09, 1.475, 8.812], [3.67, 5.918, 8.812], [0.534, 10.36, 8.812], [3.406, 3.503, 9.535], [0.267, 7.946, 9.572], [1.836, 12.38, 9.54], [4.437, 2.03, 9.529], [1.307, 6.476, 9.547], [2.878, 10.912, 9.56], [1.044, 4.064, 10.237], [2.613, 8.507, 10.255], [4.182, 12.937, 10.247], [0.764, 1.662, 10.933], [2.365, 6.104, 10.939], [3.898, 10.545, 10.993], [1.807, 0.17, 10.93], [3.42, 4.607, 10.953], [0.25, 9.038, 11.004], [3.121, 2.201, 11.752], [4.697, 6.639, 11.857], [1.508, 11.059, 11.835], [4.462, 4.185, 12.349], [1.352, 8.58, 12.472], [2.822, 13.068, 12.295], [0.713, 2.776, 12.298], [2.327, 7.198, 12.297], [3.826, 11.691, 12.444], [0.498, 0.369, 12.952], [2.116, 4.798, 12.949], [3.678, 9.287, 12.991], [4.554, 13.808, 15.209], [7.18, 12.345, 14.305], [4.602, 16.357, 14.293], [6.997, 15.056, 14.941], [4.611, 18.947, 14.902], [6.991, 17.658, 15.226], [4.72, 21.61, 15.003], [6.982, 20.44, 14.452], [4.734, 24.54, 14.829], [6.854, 23.084, 14.918], [5.468, 15.143, 17.09], [7.681, 13.703, 17.088], [5.338, 17.721, 17.092], [7.837, 16.317, 17.113], [5.446, 20.346, 17.053], [7.82, 19.128, 17.067], [5.429, 23.079, 17.039], [7.765, 21.713, 17.001], [5.454, 12.355, 17.084], [7.783, 24.414, 16.968], [4.621, 13.726, 19.201], [6.976, 12.393, 19.201], [4.626, 16.391, 19.201], [6.981, 15.059, 19.201], [4.63, 19.057, 19.201], [6.986, 17.724, 19.201], [4.635, 21.722, 19.201], [6.99, 20.39, 19.201], [4.64, 24.388, 19.201], [6.995, 23.055, 19.201], [5.409, 15.058, 21.329], [7.764, 13.726, 21.329], [5.414, 17.724, 21.329], [7.769, 16.391, 21.329], [5.418, 20.39, 21.329], [7.774, 19.057, 21.329], [5.423, 23.055, 21.329], [7.778, 21.722, 21.329], [5.404, 12.393, 21.329], [7.783, 24.388, 21.329]]}, "structure_relaxed_by_DFT": {"cell_angstrom": [[4.715, 0.0, 0.0], [0.023, 13.328, 0.0], [0.0, 0.0, 26.829]], "elements": ["B", "B", "B", "B", "B", "B", "Sc", "Sc", "Sc", "B", "B", "B", "B", "B", "B", "Sc", "Sc", "Sc", "B", "B", "B", "B", "B", "B", "Sc", "Sc", "Sc", "B", "B", "B", "B", "B", "B", "Sc", "Sc", "Sc", "B", "B", "B", "B", "B", "B", "Sc", "Sc", "Sc", "B", "B", "B", "B", "B", "B", "Sc", "Sc", "Sc", "Ru", "Ru", "Ru", "Ru", "Ru", "Ru", "Ru", "Ru", "Ru", "Ru", "Ru", "Ru", "Ru", "Ru", "Ru", "Ru", "Ru", "Ru", "Ru", "Ru", "Ru", "Ru", "Ru", "Ru", "Ru", "Ru", "Ru", "Ru", "Ru", "Ru", "Ru", "Ru", "Ru", "Ru", "Ru", "Ru", "Ru", "Ru", "Ru", "Ru"], "positions_angstrom": [[3.6, 0.154, 5.5], [0.465, 4.597, 5.5], [2.044, 9.039, 5.5], [1.35, 3.343, 5.5], [2.93, 7.785, 5.5], [4.509, 12.228, 5.5], [1.134, 0.801, 5.827], [2.713, 5.244, 5.827], [4.293, 9.686, 5.827], [2.354, 2.756, 6.68], [3.934, 7.199, 6.68], [0.798, 11.642, 6.68], [3.385, 1.297, 6.68], [0.249, 5.739, 6.68], [1.829, 10.182, 6.68], [4.678, 3.302, 7.423], [1.542, 7.745, 7.423], [3.122, 12.187, 7.423], [4.462, 0.918, 8.109], [1.327, 5.36, 8.109], [2.906, 9.803, 8.109], [2.359, 3.898, 8.108], [3.938, 8.341, 8.108], [0.803, 12.783, 8.108], [2.09, 1.475, 8.812], [3.67, 5.918, 8.812], [0.534, 10.36, 8.812], [3.404, 3.507, 9.521], [0.264, 7.946, 9.556], [1.831, 12.388, 9.523], [4.437, 2.029, 9.514], [1.306, 6.473, 9.532], [2.878, 10.906, 9.539], [1.039, 4.059, 10.23], [2.607, 8.504, 10.253], [4.177, 12.934, 10.236], [0.755, 1.663, 10.921], [2.358, 6.104, 10.933], [3.903, 10.546, 10.973], [1.808, 0.168, 10.92], [3.415, 4.614, 10.945], [0.26, 9.045, 10.99], [3.123, 2.199, 11.757], [4.694, 6.649, 11.86], [1.519, 11.058, 11.824], [4.461, 4.207, 12.343], [1.341, 8.602, 12.516], [2.829, 13.05, 12.287], [0.705, 2.778, 12.283], [2.33, 7.202, 12.293], [3.865, 11.679, 12.406], [0.522, 0.373, 12.901], [2.113, 4.799, 12.897], [3.701, 9.283, 12.946], [4.542, 13.806, 15.12], [7.189, 12.35, 14.29], [4.615, 16.351, 14.265], [6.998, 15.073, 14.872], [4.632, 18.947, 14.794], [7.027, 17.652, 15.129], [4.76, 21.602, 14.917], [7.011, 20.458, 14.405], [4.74, 24.553, 14.705], [6.842, 23.117, 14.8], [5.461, 15.135, 17.005], [7.696, 13.706, 17.01], [5.347, 17.722, 16.999], [7.822, 16.33, 17.042], [5.441, 20.354, 16.988], [7.822, 19.119, 16.978], [5.434, 23.066, 16.953], [7.779, 21.717, 16.924], [5.461, 12.352, 16.991], [7.784, 24.402, 16.914], [4.628, 13.724, 19.082], [6.983, 12.391, 19.082], [4.633, 16.389, 19.082], [6.988, 15.057, 19.082], [4.637, 19.055, 19.082], [6.992, 17.722, 19.082], [4.642, 21.72, 19.082], [6.997, 20.388, 19.082], [4.647, 24.386, 19.082], [7.002, 23.053, 19.082], [5.416, 15.056, 21.209], [7.771, 13.724, 21.209], [5.421, 17.722, 21.209], [7.776, 16.389, 21.209], [5.425, 20.388, 21.209], [7.781, 19.055, 21.209], [5.43, 23.053, 21.209], [7.785, 21.72, 21.209], [5.412, 12.391, 21.209], [7.79, 24.386, 21.209]]}, "run_times": ["search of a film's placings with PET-MAD (94 atoms): 79 s on 16 vCPUs (AMD EPYC).", "r²SCAN+rVV10 relaxation of a slab, 5 runs (40 to 94 atoms): 38 to 294 s each on 16 vCPUs (AMD EPYC, Intel Xeon)."]}